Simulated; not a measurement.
{"formula": "Li5Cr2V3O10", "space_group": "P-1", "property": "effective masses", "method": {"name": "r²SCAN+U without spin–orbit coupling or phonons, as the bare bands' conductivity masses, averaged over each edge's carriers at 300 K", "program": "The DFT code and BoltzTraP2 26.3.1"}, "notes": ["A carrier's mass is the harmonic mean over directions.", "The distance to the next band is the least at one k-point, among the states within 0.1 eV of the edge.", "The moments are held in their order, which a real crystal may have lost at 300 K. Another order, even of nearly the same energy, can halve or double a heavy mass.", "Values are capped at 50 mₑ. A heavier mass is only rough, and the interpolation's noise can make it far too light.", "These masses can depend strongly on the U, and with the same U two codes differed by a quarter in one of our tests. Real carriers in such a crystal may hop as small polarons, which are left out.", "The remaining notes are on the crystal's structure and ground state.", "In our tests on oxides, the gap in r²SCAN with a U missed measured ones by 0.5 eV on average, and was about as often too wide as too narrow.", "r²SCAN+U can choose the wrong magnetic order, or give one to a crystal that really has none."], "caution": "Some of these results are doubtful; see the notes after them.", "values": {"electron_mass_mₑ": 47, "electron_masses_by_direction_mₑ": {"along b": 16, "at 24° from the normal to the bc plane": "over 50", "at 11° from [1−11]": "over 50"}, "electron_density_of_states_mass_mₑ": 19, "effective_density_of_conduction_states_at_300_K_per_cm3": 2e+21, "distance_to_the_next_conduction_band_of_its_spin_eV": 0.27, "hole_mass_mₑ": 12, "hole_masses_by_direction_mₑ": {"at 12° from [1−10]": 5.8, "at 25° from [11−1]": 20, "at 14° from c": 40}, "hole_density_of_states_mass_mₑ": 12, "effective_density_of_valence_states_at_300_K_per_cm3": 1e+21, "distance_to_the_next_valence_band_of_its_spin_eV": 0.0}, "structure": {"cell": {"a": 5.064, "b": 5.053, "c": 7.731, "alpha": 71.2, "beta": 71.16, "gamma": 80.18}, "sites": [["Li", "1a", 0, 0, 0], ["Li", "2i", 0.4847, 0.8804, 0.7293], ["Li", "2i", 0.4997, 0.2848, 0.9178], ["Cr", "2i", 0.0059, 0.4029, 0.19], ["V", "1h", 0.5, 0.5, 0.5], ["V", "2i", 0.0038, 0.8107, 0.39], ["O", "2i", 0.2314, 0.0507, 0.1635], ["O", "2i", 0.2307, 0.636, 0.9537], ["O", "2i", 0.2383, 0.8287, 0.556], ["O", "2i", 0.2359, 0.4442, 0.357], ["O", "2i", 0.2477, 0.2639, 0.7337]], "relaxed_in": "r²SCAN+U (U = 1 eV on Cr and 1 eV on V)", "starting_structure": "a calculated one from the Materials Project"}, "ground_state": {"method": "r²SCAN+U", "program": "dft", "energy_above_hull_meV_per_atom": 33, "magnetic_order": "antiferromagnetic"}, "notes_on_the_results": {"notes": ["Electrons: 16.4 mₑ along b, 550 at 24° from the normal to the bc plane and 3400 at 11° from [1−11], with a harmonic mean of 47.5. Their density-of-states mass, with all bands and valleys, is 18.7 mₑ. At the edge's own wavevector, the next band of its spin lies 0.29 eV higher. Among the states within 0.1 eV of the edge, that vertical distance falls to about 0.27 eV.", "The gap of these bands, 1.27 eV, is well under HSE06's, 2.78, but HSE06 can overstate the gaps of such compounds, so either may be the nearer.", "The magnetic cell is twice as large as the crystal's primitive cell. That folds the bands, so the next band can be the same one, brought from another wavevector."], "on_the_method": {"known_error": "We have no test on magnets or on bands as narrow as its electrons' and holes', whose masses depend strongly on the functional and the U, and whose real carriers often hop as small polarons."}}, "run_times": {"this_property": ["r²SCAN+U single point with band energies, 5 runs (40 atoms, 120 k-points, spin-polarised): from 39 s (bands at 76 k-points) to 10 min (bands at 320 k-points) on 16 vCPUs, summing to 21 min.", "BoltzTraP2, band interpolation and Boltzmann transport (40 atoms, 16 bands, 425 irreducible k-points): 11 s on 4 vCPUs (Intel Xeon).", "Together these used 5.5 vCPU-hours."]}}